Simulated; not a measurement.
{"formula": "PdSnSe4", "space_group": "P2/m", "property": "Mössbauer parameters", "of": {"nucleus": "119Sn"}, "method": {"name": "r²SCAN+rVV10", "program": "dft", "known_error": "In our tests its isomer shifts missed 27 measured ones by 0.12 mm/s on average, and its splittings were typically a quarter off, and too large for tin(II)."}, "notes": ["The parameters are for atoms at rest. Velocities are for the γ ray of 23.87 keV. The splitting has the sign of eQVzz, for the excited level's tabulated quadrupole moment Q of −132 mb (Stone, IAEA, INDC(NDS)-0833, 2021).", "The isomer shift is against CaSnO₃ or SnO₂, from the density at the nucleus by a straight line that is fitted to the measured shifts of 27 sites. How well it ranks similar crystals hasn't been tested.", "Spin–orbit coupling is left out, which can move the gradients at and beside Sn. In our tests it moved some heavy elements' by next to nothing, and Bi's in Bi₂Se₃ by over half."], "caution": "The crystal's structure or ground state is in some doubt; see the notes after the results.", "values": {"sites": {"Sn": {"isomer_shift_mm_per_s": 1.51, "quadrupole_splitting_mm_per_s": 0.38, "Vzz_1e21_V_per_m2": -4.5, "asymmetry": 0.34, "Vzz_axis": "at 22° to its shortest bond (to Se)"}}}, "structure": {"cell": {"a": 5.611, "b": 3.795, "c": 6.514, "beta": 91.38}, "sites": [["Pd", "1a", 0, 0, 0], ["Sn", "1f", 0, 0.5, 0.5], ["Se", "2m", 0.2702, 0, 0.3214], ["Se", "2n", 0.2434, 0.5, 0.857]], "relaxed_in": "r²SCAN+rVV10", "starting_structure": "a calculated one from the Alexandria database"}, "ground_state": {"method": "r²SCAN+rVV10", "program": "dft", "energy_above_hull_meV_per_atom": 7, "magnetic_order": "none"}, "notes_on_the_results": {"notes": ["By Löwdin's projections, Sn's valence shell holds 1.29 s and 2.09 p electrons, of which the p orbital along the axis of Vzz holds 0.71 electrons, and the two across it 0.69 each on average. These counts move charge from anions to cations, so they compare only between sites with like neighbours, and to about 0.03 electron. In our tests an imbalance of under 0.2 electron followed the gradient poorly. In a few test crystals an s electron was worth about +3.6 mm/s of shift, and a p electron −0.4.", "The remaining notes are on the crystal's structure and ground state.", "The crystal lies 7 meV per atom above another structure of this formula, one from OQMD in space group C2/m."]}, "run_times": {"this_property": ["r²SCAN+rVV10 single point with electric field gradients, 2 runs (6 atoms): 14 s (1,344 k-points) and 27 s (2,880 k-points) on 16 vCPUs (AMD EPYC).", "r²SCAN+rVV10 single point (6 atoms, 648 k-points): 12 s on 16 vCPUs (AMD EPYC).", "Together these used 14 vCPU-minutes."]}}